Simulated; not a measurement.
{"formula": "SrAcPd2", "space_group": "Amm2", "property": "optical response and colour of a metal", "method": {"name": "r²SCAN", "program": "dft", "known_error": "In our tests on 21 metals, its reflectance near 633 nm missed the measured one by 4 percentage points in the median, but by 19 to 28 in copper, TiN and AuAl₂, and in an earlier test by 38 in VN."}, "notes": ["The spectrum is that of independent particles, without local fields or spin–orbit coupling. The free electrons' damping isn't calculated, but taken as 0.1 eV. The transitions between bands are smeared by 0.1 eV, and their lifetimes, which would smooth peaks and dips, are left out.", "A reflectance is a flat surface's at normal incidence, and the colour is that of its mirror reflection in daylight. They and ε are means over polarisations. The film is free-standing and has that mean ε, and the sunlight is AM1.5G. The sphere is far smaller than the wavelength, and a value for a range is a mean over photon energy.", "The lowest plasmon is taken as the first energy at which ε₁ rises through zero with an ε₂ under 2, or under 5 if that zero is sharp. The strongest peak of energy loss can lie far higher."], "structure": {"cell": {"a": 4.604, "b": 4.173, "c": 11.539}, "sites": [["Sr", "2a", 0, 0, 0], ["Ac", "2b", 0.5, 0, 0.2723], ["Pd", "2a", 0, 0, 0.7188], ["Pd", "2b", 0.5, 0, 0.5619]], "relaxed_in": "r²SCAN", "starting_structure": "a calculated one from the Alexandria database"}, "values": {"unscreened_plasma_energy_of_free_electrons_eV": 4.04, "least_unscreened_plasma_energy_over_polarisations_eV": 3.67, "polarisation_of_plasmon_and_onset": "along a", "lowest_plasmon_eV": 6.57, "interband_onset_eV": null, "reflectance_percent": {"450 nm": 45, "550 nm": 44, "633 nm": 47, "650 nm": 48}, "permittivity_at_633_nm": {"ε1": -0.31, "ε2": 12}, "interband_ε2": {"0.5 eV": 44, "0.75 eV": 19, "1 eV": 14, "1.25 eV": 18, "1.5 eV": 16, "2 eV": 11, "3 eV": 10, "5 eV": 5.1}, "plasmonic_quality_−ε1/ε2_at_633_nm": 0.03, "colour_CIELAB": {"L*": 72, "a*": 2, "b*": -1, "C*": 2}, "sunlight_absorbed_by_an_opaque_piece_percent": 48, "daylight_through_a_10_nm_film_percent": 36, "width_of_hyperbolic_range_eV": 0.0, "absorption_of_a_small_sphere_in_water_um2_per_um3": {"400 to 700 nm": 20, "700 to 1350 nm": 8.1}, "mean_interband_ε2_from_800_to_2500_nm": 20}, "ground_state": {"method": "r²SCAN", "program": "dft", "energy_above_hull_meV_per_atom": 0, "magnetic_order": "none"}, "notes_on_the_results": {"notes": ["The free electrons' plasma energy is 4.04 eV (4.5 along a, 3.9 along b and 3.7 along c). The plasmon is given for light polarised along a, where the crystal conducts best. With the transitions between bands, the lowest plasmon lies at 6.57 eV, where that polarisation's ε₁ rises through zero and ε₂, with the free electrons' part, is 2.0. By axis, the lowest plasmons are: 6.57 eV along a, none under 8 eV (a zero at 1.07 eV is too damped) along b and none under 8 eV (a zero at 0.97 eV is too damped) along c.", "Up to 8 eV, the mean ε₂ of the transitions between bands has local peaks of 44 at 0.5 eV and 19 at 1.2 eV. For light polarised along a, the ε₂ of the transitions between bands is already over 1 at 0.3 eV, the lowest energy that is looked at, so no onset is given. A clear window, in which it stays under 1 just above the plasmon, is looked for only where the plasmon lies under 5 eV.", "At 633 nm, by axis, ε is −5.1 + 12i along a, 2.1 + 13i along b and 2.0 + 11i along c. Depending on the polarisation, it reflects 56% along a, 43% along b and 41% along c, a contrast of 15 points.", "The absorption of a small sphere of it in water has no strong, clear peak between 0.5 and 5 eV, but rises to 101 μm² per μm³ by 5 eV. The sphere's plasmon needs ε₁ near −3.5 and a small ε₂.", "From 0.97 eV to 2.91 eV, ε₁ is negative for one polarisation and positive for another, and that is the widest of several such stretches. But to count as hyperbolic it has to be larger in size than ε₂ in both, and no such range is 0.05 eV wide. Within that stretch it comes nearest at 1.38 eV, where ε is −7.8 + 20i along a, 4.9 + 14i along b and −0.20 + 18i along c."]}, "run_times": {"this_property": ["r²SCAN single point with independent-particle optics (4 atoms, 576 k-points, 58 empty bands, k·p interpolation between the k-points): 7.8 min on 4 vCPUs (AMD EPYC)."]}}